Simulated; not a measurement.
{"formula": "AuZn3", "space_group": "Pm-3n", "property": "Bader charges", "method": {"name": "r²SCAN, with Bader's analysis of the density", "program": "our DFT code", "known_error": "In our tests on over 100 crystals, our DFT code's and VASP's mean charges of an element differed by 0.01 e in the median, and by about 0.3 e at most, in perchlorates, where our DFT code's match a calculation with all the electrons."}, "notes": ["Sites are numbered by element in the order of the structure's list, and are given only where an element's atoms differ by 0.05 e or more.", "A Bader charge is not an oxidation state: in a salt it's usually smaller, and in an alloy it also counts how the atoms share the space.", "Our own script averages the atoms' charges, and gives any maximum of the density on a bond between two like atoms of a non-metal or metalloid to those atoms.", "Electrons between the atoms, as in an electride, count as an atom's unless the density has a maximum there.", "The values leave out spin–orbit coupling."], "caution": "The crystal's structure or ground state is in some doubt; see the notes after the results.", "structure": {"cell": {"a": 7.851}, "sites": [["Au", "2a", 0, 0, 0], ["Au", "6c", 0.25, 0, 0.5], ["Zn", "24k", 0, 0.1637, 0.3001]], "relaxed_in": "r²SCAN", "starting_structure": "a measured one from the Crystallography Open Database"}, "values": {"mean_charges_e": {"Au": -1.03, "Zn": 0.34}, "charges_of_unlike_sites_e": {"Au1": -1.15, "Au2": -0.99}, "mean_basin_volumes_Å3": {"Au": 21.4, "Zn": 13.0}}, "ground_state": {"method": "r²SCAN", "program": "our DFT code", "energy_above_hull_meV_per_atom": 0, "magnetic_order": "none"}, "notes_on_the_results": {"notes": ["The remaining notes are on the crystal's structure and ground state.", "Learned potentials relaxed some other structures of this formula and put them higher, and DFT didn't calculate them, so one may still be lower."]}, "run_times": {"this_property": ["Our DFT code, r²SCAN single point with Bader charges (32 atoms, 256 k-points): 40 s on 16 vCPUs (AMD EPYC)."]}}